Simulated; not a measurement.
{"formula": "Bi2ScO6", "space_group": "P321", "property": "plasma frequency and Fermi velocity", "method": {"name": "r²SCAN", "program": "The DFT code and BoltzTraP2 26.3.1", "known_error": "In our tests on 28 metals, its plasma frequencies missed the measured ones by 13% in the median and were mostly too high, most of all in the magnets Fe and FeSn, at 1.7 and 2.6 times the measured."}, "notes": ["BoltzTraP2 interpolated the bands from 212 irreducible k-points. The sums over the Fermi surface are at 300 K, without spin–orbit coupling. The plasma frequency is Drude's, unscreened. All electrons are taken to have one mean free path λ, which isn't calculated. Correlations that make electrons heavier are left out."], "caution": "The crystal's structure or ground state is in some doubt; see the notes after the results.", "structure": {"cell": {"a": 9.268, "c": 4.873}, "sites": [["Bi", "3e", 0.3669, 0, 0], ["Bi", "3f", 0.7014, 0, 0.5], ["Sc", "1a", 0, 0, 0], ["Sc", "2d", "1/3", "2/3", 0.4978], ["O", "6g", 0.095, 0.2168, 0.2352], ["O", "6g", 0.1149, 0.5865, 0.2697], ["O", "6g", 0.2212, 0.4436, 0.7267]], "relaxed_in": "r²SCAN", "starting_structure": "a calculated one from the Alexandria database"}, "values": {"plasma_frequency_eV": 1.88, "rms_fermi_velocity_1e5_m_per_s": 2.97, "resistivity_times_mean_free_path_1e-16_ohm_m2": 46.4, "lowest_plasma_frequency_eV": 1.55, "highest_plasma_frequency_eV": 2.4, "resistivity_times_mean_free_path_along_best_axis_1e-16_ohm_m2": 29.6, "resistivity_times_mean_free_path_along_worst_axis_1e-16_ohm_m2": 64.7}, "ground_state": {"method": "r²SCAN", "program": "dft", "energy_above_hull_meV_per_atom": 81, "magnetic_order": "none"}, "notes_on_the_results": {"notes": ["The plasma frequency is 1.55 eV in the ab plane and 2.40 along c, with a root mean square of 1.88. On their own k-mesh, these sums have 0.21 states per eV and atom at the Fermi level.", "The resistivity times λ is 64.7 × 10⁻¹⁶ Ω m² in the ab plane and 29.6 along c, with a harmonic mean of 46.4.", "The remaining notes are on the crystal's structure and ground state.", "By the formula's charges, its Bi has a partly filled s shell, so in the real crystal those ions may split into two valences and open a gap. In our tests BaBiO₃, SrBiO₃ and BiO₂ were metals with one Bi site, but had gaps in lower forms with two."]}, "run_times": {"this_property": ["r²SCAN single point with band energies, 5 runs (27 atoms, 180 k-points): from 18 s (bands at 38 k-points) to 1.9 min (bands at 320 k-points) on 16 vCPUs (AMD EPYC), summing to 5.6 min.", "BoltzTraP2, band interpolation and Boltzmann transport, 3 runs (27 atoms, 3 bands): from 2 s (38 irreducible k-points) to 3 s (212 irreducible k-points) on 4 vCPUs (AMD EPYC), summing to 7 s.", "Together these used 91 vCPU-minutes."]}}